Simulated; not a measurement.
{"formula": "Li2PdRh2O6", "space_group": "C2/m", "property": "effective masses", "method": {"name": "r²SCAN without spin–orbit coupling or phonons, as the bare bands' conductivity masses, averaged over each edge's carriers at 300 K", "program": "The DFT code and BoltzTraP2 26.3.1"}, "notes": ["A carrier's mass is the harmonic mean over directions.", "The distance to the next band is the least at one k-point, among the states within 0.1 eV of the edge.", "Coordinates of k are in the reciprocal axes of the conventional cell."], "caution": "Some of these results are doubtful; see the notes after them.", "values": {"electron_mass_mₑ": 2.0, "electron_masses_by_direction_mₑ": {"at 7° from [101]": 1.4, "along b": 1.6, "at 5° from [10−1]": 6.3}, "electron_density_of_states_mass_mₑ": 3.2, "effective_density_of_conduction_states_at_300_K_per_cm3": 1.5e+20, "conduction_bottom_at": "near k = (0.2, 1, 0.32)", "distance_to_the_next_conduction_band_eV": 0.45, "hole_mass_mₑ": 7.4, "hole_masses_by_direction_mₑ": {"at 2° from the normal to the bc plane": 4.7, "along b": 9.1, "at 2° from c": 12}, "hole_density_of_states_mass_mₑ": 14, "effective_density_of_valence_states_at_300_K_per_cm3": 1.4e+21, "valence_top_at": "near k = (0.11, 0.67, 0.37)", "distance_to_the_next_valence_band_eV": 0.03}, "structure": {"cell": {"a": 5.25, "b": 9.12, "c": 5.063, "beta": 110.06}, "sites": [["Li", "4g", 0, 0.1626, 0], ["Pd", "2c", 0, 0, 0.5], ["Rh", "4h", 0, 0.335, 0.5], ["O", "4i", 0.2497, 0, 0.2755], ["O", "8j", 0.2346, 0.1692, 0.7183]], "relaxed_in": "r²SCAN", "starting_structure": "a calculated one from the Alexandria database"}, "ground_state": {"method": "r²SCAN", "program": "dft", "energy_above_hull_meV_per_atom": 69, "magnetic_order": "none"}, "notes_on_the_results": {"notes": ["The gap of these bands, 0.73 eV, is well under HSE06's with spin–orbit coupling, 1.94, but HSE06 can overstate the gaps of such compounds, so either may be the nearer.", "The remaining notes are on the crystal's structure and ground state.", "In our tests on compounds of Rh, Ir, Pd, Pt or Au with oxygen or a halogen, so narrow a gap in r²SCAN was typically 45 to 65% narrower than HSE06's, which may itself be too wide."], "on_the_method": {"known_error": "We have no test on bands as narrow as its holes', whose masses depend strongly on the functional, and whose real carriers often hop as small polarons."}}, "run_times": {"this_property": ["r²SCAN single point with band energies, 5 runs (11 atoms, 6×6×6 k-mesh): from 8 s (bands at 176 k-points) to 21 s (bands at 320 k-points) on 16 vCPUs (Intel Xeon), summing to 57 s.", "r²SCAN single point with band energies (11 atoms, 6×6×6 k-mesh, bands at 2 k-points): 10 s on 4 vCPUs (Intel Xeon).", "BoltzTraP2, band interpolation and Boltzmann transport (11 atoms, 5 bands, 570 irreducible k-points): 17 s on 4 vCPUs (AMD EPYC).", "Together these used 17 vCPU-minutes."]}}